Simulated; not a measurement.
{"formula": "Nd2ScSi2", "space_group": "P4/mbm", "property": "orbital make-up of the electronic states", "method": {"name": "r²SCAN, with Löwdin's projections of the states", "program": "our DFT code", "known_error": "In our tests on 61 crystals, our DFT code and VASP agreed within 0.05 eV on a centre and 1 point on a share nine times in ten, but another choice of orbitals often changes a share by 10 to 60% of itself, and typically moves a centre by 0.1 eV, or by 0.3 for an early metal's d and 0.7 for a metal's p."}, "notes": ["Our DFT code projects the states on free atoms' orbitals, made orthogonal by Löwdin's method, and our own script averages over energy, so counts and shares are approximate.", "A shell's centre is the mean energy of the middle 80% of its filled states, over all its element's atoms, and its marks are the means around their 10% and 90% points. Its count includes its share of the bonds, so a formally empty shell has one too.", "Energies are from the Fermi level, and states are counted down to −17 eV. A shell may have gaps between its marks, so its centre is a mean and needn't be a level. Weight in a distant band can pull a mark far out, and the centre too.", "Densities of states are of both spins, and are converged to about 5%, except beside narrow peaks and in dips. Those at the Fermi level are averaged over about 0.1 eV, so beside a steep edge they take in its tail.", "The rest of the states lies in shells that aren't named, such as most elements' outer s, or in no orbital, as between the atoms. Most metals' empty p shells aren't projected on, so their neighbours' counts and shares take in part of that weight.", "The d shells of Nd and Sc are wide enough to take in part of the neighbours' states, so their weight in the filled states and at the Fermi level can be too high.", "The remaining notes are on the crystal's structure and ground state.", "Nd is calculated as trivalent, with its 4f electrons held in the core, so their moment and levels are left out. Its PAW file is pslibrary's, regenerated with an added f projector that was set by agreement with VASP."], "caution": "The crystal's structure or ground state is in some doubt; see the notes after the results.", "values": {"filled_shells": {"Nd 5d": {"electrons_per_atom": 2.3, "centre_eV": -1.89, "lower_mark_eV": -5.8, "upper_mark_eV": -0.4}, "Sc 3d": {"electrons_per_atom": 1.6, "centre_eV": -1.35, "lower_mark_eV": -4.1, "upper_mark_eV": -0.2}, "Si 3p": {"electrons_per_atom": 3.1, "centre_eV": -2.29, "lower_mark_eV": -4.5, "upper_mark_eV": -1.0}}, "states_at_the_fermi_level_per_eV_per_atom": 0.59, "mean_states_per_eV_per_atom_in_ranges_from_the_fermi_level": {"−1.5 to 0 eV": 0.7, "−0.3 to 0 eV": 0.54, "0 to 0.3 eV": 0.72, "0 to 1.5 eV": 0.77}, "shares_at_the_fermi_level_percent": {"Nd 5d": 46, "Sc 3d": 36, "Si 3p": 12, "the rest": 7}, "states_at_the_fermi_level_per_eV_per_atom_of_its_element": {"Nd 5d": 0.68, "Sc 3d": 1.05, "Si 3p": 0.17}}, "structure": {"cell": {"a": 7.391, "c": 4.428}, "sites": [["Nd", "4g", 0.1773, 0.6773, 0], ["Sc", "2b", 0, 0, 0.5], ["Si", "4h", 0.3822, 0.8822, 0.5]], "relaxed_in": "r²SCAN", "starting_structure": "a calculated one from the Materials Project"}, "ground_state": {"method": "r²SCAN", "program": "our DFT code", "energy_above_hull_meV_per_atom": 0, "magnetic_order_without_4f_moments": "ferromagnetic"}, "notes_on_the_results": {"notes": ["Within 1.5 eV of the Fermi level the density of states, per eV and atom and averaged over about 0.1 eV, is highest (1.47) at +0.50 eV. It stays above half of that from +0.18 to +0.72 eV. Within 1.5 eV of the Fermi level it is lowest (0.31) at −0.50 eV.", "The remaining notes are on the crystal's structure and ground state.", "DFT often gives a metal weak moments, outside its 4f shells, that the real one lacks, so this one's may not be real."]}, "run_times": {"this_property": ["Our DFT code, r²SCAN single point with density of states, 2 runs (10 atoms, 1,215-point k-mesh for the density of states, spin-polarised): 40 s (200 k-points) and 91 s (768 k-points) on 16 vCPUs (AMD EPYC)."]}}